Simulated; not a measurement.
{"formula": "KPbMnCl5", "space_group": "C2/c", "property": "magnetic ground state among collinear orders", "method": {"name": "r²SCAN+U+rVV10 (U = 1.7 eV on Mn)", "program": "dft", "known_error": "On oxides and halides with a U in our tests, it told rightly whether a magnet has a net moment or is an antiferromagnet in 158 of 184, missed measured ordered moments by 0.3 μB on average, and gave an order to 10 of 11 that really have none. Its competing phases and elements may have used any of our builds. Put on one zero, their energies agreed within 0.13 meV per atom in nine of ten, but about one magnetic run in fifty ended in another state."}, "notes": ["The moments are spins alone, and a site's is that within a sphere whose radius is about 0.4 of its atom's shortest bond.", "The values with spin–orbit coupling rest on a further run, with no atom moved and the spins started along c. All the others leave it out.", "In our tests on five chlorides and bromides, the gap in r²SCAN with a U was up to 1.5 eV too narrow.", "With spin–orbit coupling a gap in r²SCAN+U+rVV10 is usually too narrow, so it needn't be nearer the real one than the gap without."], "caution": "Some of these results are doubtful; see the notes after them.", "values": {"magnetic_order": "antiferromagnetic", "kind_of_order_is_decided_in_this_method": true, "net_moment_μB_per_formula_unit": 0.0, "site_moments_μB": {"Mn": [4.34, -4.34]}, "with_spin_orbit": {"sizes_of_spin_moments_μB": {"Mn": 4.33}}, "without_it_on_the_same_k_points": {"sizes_of_spin_moments_μB": {"Mn": 4.34}}, "list_of_orders": [{"order": "spins opposed in half of the Mn–Mn pairs at 5.46 Å and none at 6.63 Å", "energy_meV_per_magnetic_atom": -0.8}, {"order": "the ground state's order (spins opposed in all of the Mn–Mn pairs at 5.46 Å and all at 6.63 Å)", "energy_meV_per_magnetic_atom": -0.8}, {"order": "spins opposed in none of the Mn–Mn pairs at 5.46 Å and all at 6.63 Å", "energy_meV_per_magnetic_atom": -0.8}, {"order": "spins opposed in half of the Mn–Mn pairs at 5.46 Å and half at 6.63 Å", "energy_meV_per_magnetic_atom": -0.6}, {"order": "parallel spins", "energy_meV_per_magnetic_atom": 0}]}, "structure": {"cell": {"a": 8.909, "b": 12.293, "c": 9.737, "beta": 112.25}, "sites": [["K", "4e", 0, 0.3575, 0.25], ["Pb", "4a", 0, 0, 0], ["Mn", "4e", 0, 0.6831, 0.25], ["Cl", "4e", 0, 0.1102, 0.25], ["Cl", "8f", 0.1368, 0.2064, 0.6364], ["Cl", "8f", 0.1657, 0.4327, 0.9455]], "relaxed_in": "r²SCAN+U+rVV10 (U = 1.7 eV on Mn)", "starting_structure": "a calculated one from the Alexandria database"}, "ground_state": {"method": "r²SCAN+U+rVV10", "program": "dft", "energy_above_hull_meV_per_atom": 87}, "notes_on_the_results": {"notes": ["By their coarse meshes of k-points, the list's energies can be several meV off.", "The lowest orders that were compared lie within 1 meV per magnetic atom of each other, so in this method the crystal would order only below about 10 K, if at all, unless other pairs of spins couple more strongly.", "Spins are opposed in all of the Mn–Mn pairs at 5.46 Å and in all at 6.63 Å. The spins form alternating (001) layers, 4.5 Å apart.", "This is the lowest state found from nine collinear starts. The list's distances and energies, per Mn, are from rougher runs with fewer k-points, on the structure relaxed from parallel spins. With the full k-points, and relaxed only where that promised a gain, this state lies 0.8 meV per Mn below parallel spins. Relaxing this order promised next to no gain, so its structure is the one to which the parallel start relaxed. The list leaves out further states, from −0.6 up."]}}